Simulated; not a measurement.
{"formula": "Na4AgBr5", "space_group": "R-3m", "property": "band gap", "method": {"name": "HSE06, without phonons or spin–orbit coupling, but for the values that name the coupling", "program": "dft"}, "notes": ["Coordinates of k are in the reciprocal axes of the conventional cell."], "structure": {"cell": {"a": 4.157, "c": 50.525}, "sites": [["Na", "6c", 0, 0, 0.2004], ["Na", "6c", 0, 0, 0.3987], ["Ag", "3a", 0, 0, 0], ["Br", "3b", 0, 0, 0.5], ["Br", "6c", 0, 0, 0.0991], ["Br", "6c", 0, 0, 0.3016]], "relaxed_in": "r²SCAN+rVV10", "starting_structure": "a calculated one from the Alexandria database"}, "values": {"band_gap_eV": 4.03, "gap_type": "direct", "valence_top_at": "Γ", "conduction_bottom_at": "Γ", "least_direct_gap_eV": 4.03, "band_gap_with_spin_orbit_eV": 3.95}, "ground_state": {"method": "r²SCAN+rVV10", "program": "dft", "energy_above_hull_meV_per_atom": 6, "band_gap_eV": 3.26, "magnetic_order": "none"}, "notes_on_the_results": {"notes": ["The valence bands are as high at the zone-boundary point k = (0, 0, 1.5), to within 0.01 eV.", "The gap with spin–orbit coupling is HSE06's, less the 0.08 eV that the coupling takes from the gap in r²SCAN on this structure."], "on_the_method": {"known_error": "In our tests on ten ionic halides to which it gave 4 to 6 eV, HSE06 was 1.1 to 2.6 eV narrower than the measured band gap."}}, "run_times": {"this_property": ["HSE06 single point with band energies (10 atoms, 25 k-points, bands at 3 k-points): 15 s on 16 vCPUs (Intel Xeon).", "r²SCAN single point, 2 runs (10 atoms): 6 s (49 k-points) and 15 s (196 k-points) on 4 vCPUs (Intel Xeon).", "r²SCAN single point with band energies, 2 runs (10 atoms, 49 k-points): 6 s (bands at 6 k-points) and 13 s (bands at 28 k-points) on 4 vCPUs (Intel Xeon).", "r²SCAN+SOC single point with band energies (10 atoms, 49 k-points, with a search for the band edges over many further k-points): 6 s on 16 vCPUs (Intel Xeon).", "Together these used 8.3 vCPU-minutes.", "Of these, the runs added for a study of the band edges with spin–orbit coupling (methods run: r²SCAN, r²SCAN+SOC) used 4.3 vCPU-minutes.", "A calculation may also rest on runs that weren't added for it."]}}